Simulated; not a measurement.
{"material": "amorphous Zr₀.₉Al₀.₁O₁.₉₅ on GaN", "family": "amorphous insulators on GaN and silicon carbide", "design": {"channel": "GaN", "host": "Zr", "guest": "Al", "share": 0.1, "nitrogen": 0}, "what": "one cell of amorphous Zr₀.₉Al₀.₁O₁.₉₅", "formula": "Al4Zr31O68", "method": "Quenched from the melt with the learned potential PET-MAD, which also gave the vibrations, and relaxed with its cell in r²SCAN (our DFT code). The gap with vibrations is from one snapshot, so its difference from the gap at rest is noisy. A gap is at Γ. It passes over one filled level for every 20 anions, and up to as many empty ones that are spread over fewer than ten atoms. The optical permittivity is from r²SCAN in VASP.", "check_against_measurements": {"summary": "Barriers for holes were compared with 18 photoemission values from three groups, mostly of simple oxides on GaN. A change of insulator within one group's values was 0.63 eV off, against 1.03 eV for predicting no change, but among the metal oxides alone it was hardly better than predicting no change. Barriers for electrons failed the same check (1.6 eV off, no better than no change), and oxynitrides, the interface's own dipole and the other properties are unchecked.", "properties": {"barrier for holes": {"bar": "missed, with an error in a change of 0.63 eV, where 0.5 was allowed and predicting no change gives 1.03", "least_change_taken_as_resolved": "0.65 eV"}}, "failed": {"barrier for electrons": "an error in a change of 1.63 eV, against a bar of 0.50 and 1.60 for predicting no change"}}, "known_limit": "Against 12 measured cases on GaN and SiC, ten of this method's conduction edges were within about 0.8 eV, as often high as low. MgO's was about 3 eV too low, and that of an oxide of Al and Ti 1.5 eV too high. So a change in the barrier for electrons between insulators was no better than predicting none.", "caveats": ["By our own rule, a cell is partly crystallised if its cations' strongest Bragg peak is over half a perfect crystal's. Glassy ones have 0.15 to 0.4 of it, and some lie between.", "The hybrid's gaps of these glasses can miss those of real films by about 2 eV either way. Silica's is 9.9 eV against a measured 8.9 (Afanas'ev and Stesmans, 2000), and MgO's barriers on GaN are 2.3 eV for holes and 0.1 for electrons, against a measured 1.2 and 2.8 (Supardan and colleagues, 2019)."], "quench_ps": 14.1, "partly_crystallised": false, "density_g_cm3": 5.188, "optical_permittivity_zz": 4.362, "gap_ev": {"r2scan": 4.375, "hse06": 5.46, "dielectric_dependent_pbe0": 6.029, "dielectric_dependent_pbe0_with_vibrations": 5.649}, "cations": {"Al": {"anions_around": 4.75, "median_bond_angstrom": 1.783}, "Zr": {"anions_around": 6.645, "median_bond_angstrom": 2.126}}, "largest_force_left_ev_angstrom": 0.035, "structure_from_learned_potential": {"lattice_angstrom": [[10.897, 0.0, 0.0], [0.0, 10.897, 0.0], [0.0, 0.0, 10.897]], "sites_fractional": [["O", 0.1437, 0.1008, 0.5287], ["Zr", 0.235, 0.9842, 0.9157], ["Zr", 0.5048, 0.9278, 0.6206], ["O", 0.2434, 0.5676, 0.4537], ["Zr", 0.366, 0.9622, 0.2058], ["O", 0.1167, 0.3207, 0.602], ["O", 0.7251, 0.2807, 0.5039], ["Zr", 0.2553, 0.4581, 0.6303], ["O", 0.3652, 0.4225, 0.7898], ["O", 0.7797, 0.8721, 0.9848], ["Zr", 0.7356, 0.2175, 0.039], ["O", 0.6555, 0.5613, 0.8519], ["O", 0.8533, 0.3618, 0.7234], ["O", 0.0468, 0.6053, 0.2711], ["Zr", 0.731, 0.1977, 0.6745], ["Zr", 0.1038, 0.7419, 0.7675], ["O", 0.2505, 0.6281, 0.707], ["O", 0.1045, 0.4291, 0.11], ["Zr", 0.2113, 0.5116, 0.2769], ["O", 0.2512, 0.055, 0.3166], ["O", 0.8378, 0.5313, 0.1604], ["Zr", 0.6498, 0.1482, 0.3802], ["O", 0.4191, 0.569, 0.2721], ["O", 0.6512, 0.4969, 0.3482], ["O", 0.5034, 0.829, 0.2145], ["O", 0.8176, 0.9042, 0.5489], ["O", 0.6785, 0.2667, 0.2227], ["O", 0.3683, 0.0458, 0.5376], ["O", 0.9846, 0.6248, 0.6907], ["O", 0.5988, 0.3416, 0.7065], ["Zr", 0.0082, 0.5867, 0.068], ["Zr", 0.6457, 0.7673, 0.8693], ["Zr", 0.2712, 0.154, 0.6618], ["O", 0.2749, 0.8299, 0.8239], ["O", 0.6186, 0.0789, 0.5625], ["O", 0.4894, 0.0735, 0.3202], ["O", 0.9097, 0.1318, 0.6834], ["Zr", 0.7419, 0.7424, 0.5474], ["O", 0.0056, 0.2194, 0.2453], ["Zr", 0.5303, 0.4194, 0.8729], ["O", 0.627, 0.6764, 0.0572], ["O", 0.3011, 0.8138, 0.3351], ["O", 0.5134, 0.7587, 0.7323], ["O", 0.7705, 0.7366, 0.7306], ["O", 0.1104, 0.8861, 0.6406], ["Zr", 0.8331, 0.5471, 0.7474], ["Al", 0.3799, 0.2447, 0.0463], ["O", 0.05, 0.879, 0.4241], ["O", 0.5266, 0.8716, 0.9762], ["Zr", 0.0158, 0.2807, 0.7712], ["Zr", 0.5416, 0.4006, 0.216], ["O", 0.1376, 0.4164, 0.8015], ["Zr", 0.6703, 0.8849, 0.1459], ["Zr", 0.9558, 0.9329, 0.0297], ["O", 0.8683, 0.5768, 0.9364], ["Zr", 0.9698, 0.992, 0.5692], ["O", 0.3489, 0.8107, 0.5677], ["O", 0.2551, 0.5984, 0.1145], ["Zr", 0.5948, 0.4226, 0.5335], ["Zr", 0.3561, 0.2036, 0.3844], ["O", 0.7871, 0.7889, 0.2411], ["O", 0.7459, 0.0278, 0.2822], ["O", 0.9815, 0.9549, 0.2167], ["O", 0.7064, 0.1658, 0.8614], ["Zr", 0.8361, 0.5197, 0.3458], ["Zr", 0.4122, 0.7018, 0.0919], ["O", 0.4513, 0.54, 0.5581], ["O", 0.4254, 0.4277, 0.0419], ["Al", 0.37, 0.7104, 0.7787], ["O", 0.8773, 0.1119, 0.0894], ["Zr", 0.0486, 0.257, 0.4292], ["Zr", 0.2254, 0.9194, 0.4712], ["O", 0.0566, 0.8859, 0.8838], ["Al", 0.9023, 0.0857, 0.2615], ["Zr", 0.542, 0.0505, 0.9059], ["Zr", 0.2496, 0.4795, 0.9468], ["O", 0.2347, 0.2845, 0.9927], ["O", 0.1487, 0.1323, 0.7987], ["O", 0.3678, 0.0734, 0.0392], ["O", 0.5149, 0.3106, 0.3948], ["Zr", 0.4083, 0.6808, 0.4383], ["O", 0.0014, 0.7658, 0.1013], ["O", 0.6307, 0.0671, 0.0724], ["Zr", 0.9644, 0.7842, 0.2909], ["O", 0.1106, 0.0581, 0.0363], ["O", 0.5038, 0.2392, 0.939], ["O", 0.9452, 0.4021, 0.4211], ["O", 0.2096, 0.3295, 0.3491], ["Al", 0.7339, 0.5535, 0.0291], ["O", 0.9214, 0.1134, 0.4265], ["O", 0.6217, 0.953, 0.768], ["O", 0.9434, 0.287, 0.9468], ["O", 0.8714, 0.6784, 0.4291], ["O", 0.5719, 0.7941, 0.4913], ["O", 0.296, 0.8489, 0.074], ["O", 0.3841, 0.0491, 0.7819], ["Zr", 0.0655, 0.2374, 0.0722], ["O", 0.4012, 0.6265, 0.9163], ["O", 0.3498, 0.2933, 0.5686], ["O", 0.6622, 0.406, 0.0368], ["O", 0.4004, 0.2711, 0.2057], ["O", 0.7309, 0.5467, 0.578], ["O", 0.1182, 0.62, 0.9213]]}, "structure_after_r2scan": {"lattice_angstrom": [[11.19, -0.352, -0.152], [-0.352, 10.418, 0.06], [-0.152, 0.06, 11.062]], "sites_fractional": [["O", 0.146, 0.0965, 0.5239], ["Zr", 0.2359, 0.9377, 0.9511], ["Zr", 0.5077, 0.9332, 0.6044], ["O", 0.2325, 0.5825, 0.4418], ["Zr", 0.3875, 0.9479, 0.2254], ["O", 0.0652, 0.3526, 0.5714], ["O", 0.7329, 0.3309, 0.4837], ["Zr", 0.2407, 0.4529, 0.5814], ["O", 0.4099, 0.402, 0.8455], ["O", 0.765, 0.9173, 0.9651], ["Zr", 0.7281, 0.2108, 0.0816], ["O", 0.6516, 0.5657, 0.8608], ["O", 0.8265, 0.3586, 0.7417], ["O", 0.0864, 0.6332, 0.232], ["Zr", 0.7088, 0.1797, 0.7056], ["Zr", 0.1064, 0.725, 0.76], ["O", 0.2502, 0.5939, 0.7143], ["O", 0.0841, 0.4109, 0.1451], ["Zr", 0.2131, 0.5094, 0.2585], ["O", 0.2637, 0.0472, 0.3234], ["O", 0.8343, 0.5581, 0.1757], ["Zr", 0.6539, 0.1786, 0.3856], ["O", 0.4015, 0.5752, 0.2812], ["O", 0.6268, 0.5446, 0.3786], ["O", 0.5172, 0.8181, 0.2033], ["O", 0.8396, 0.8753, 0.554], ["O", 0.6763, 0.3287, 0.2405], ["O", 0.3653, 0.0461, 0.5595], ["O", 0.9919, 0.5793, 0.7068], ["O", 0.589, 0.3256, 0.7003], ["Zr", 0.0118, 0.5689, 0.0517], ["Zr", 0.6547, 0.7741, 0.8616], ["Zr", 0.2539, 0.1589, 0.6954], ["O", 0.2715, 0.8249, 0.8092], ["O", 0.6383, 0.0836, 0.5476], ["O", 0.4955, 0.0787, 0.3321], ["O", 0.8761, 0.1275, 0.6907], ["Zr", 0.7409, 0.7395, 0.4766], ["O", 0.0339, 0.1666, 0.24], ["Zr", 0.5766, 0.3796, 0.8835], ["O", 0.6713, 0.7124, 0.0483], ["O", 0.3171, 0.8177, 0.3485], ["O", 0.5215, 0.7745, 0.7252], ["O", 0.7997, 0.7566, 0.7721], ["O", 0.0987, 0.8592, 0.6169], ["Zr", 0.825, 0.5631, 0.7592], ["Al", 0.3652, 0.2299, 0.0769], ["O", 0.0552, 0.8735, 0.3734], ["O", 0.5119, 0.8653, 0.9602], ["Zr", 0.0004, 0.2963, 0.7433], ["Zr", 0.5207, 0.4341, 0.2471], ["O", 0.1973, 0.3428, 0.7534], ["Zr", 0.6867, 0.8787, 0.1439], ["Zr", 0.9441, 0.933, 0.9983], ["O", 0.8659, 0.5728, 0.9438], ["Zr", 0.9755, 0.0016, 0.5953], ["O", 0.3473, 0.7956, 0.5802], ["O", 0.2924, 0.5382, 0.0863], ["Zr", 0.5906, 0.44, 0.5504], ["Zr", 0.3538, 0.1973, 0.4063], ["O", 0.7574, 0.802, 0.3014], ["O", 0.7635, 0.1089, 0.2591], ["O", 0.8962, 0.9342, 0.1816], ["O", 0.6687, 0.1883, 0.8881], ["Zr", 0.8063, 0.4687, 0.3405], ["Zr", 0.4319, 0.6823, 0.0688], ["O", 0.4338, 0.532, 0.5592], ["O", 0.5483, 0.5146, 0.0879], ["Al", 0.3709, 0.7166, 0.7493], ["O", 0.8887, 0.1512, 0.0353], ["Zr", 0.0546, 0.2503, 0.4121], ["Zr", 0.2131, 0.9107, 0.4693], ["O", 0.058, 0.8642, 0.8742], ["Al", 0.9115, 0.063, 0.281], ["Zr", 0.5179, 0.0546, 0.927], ["Zr", 0.2608, 0.4688, 0.9031], ["O", 0.241, 0.2885, 0.005], ["O", 0.086, 0.1162, 0.7454], ["O", 0.3576, 0.0595, 0.0704], ["O", 0.513, 0.3115, 0.4182], ["Zr", 0.4125, 0.6815, 0.4392], ["O", 0.9778, 0.7612, 0.0787], ["O", 0.6114, 0.0501, 0.0939], ["Zr", 0.9516, 0.7565, 0.2696], ["O", 0.1058, 0.046, 0.0242], ["O", 0.5049, 0.2475, 0.0112], ["O", 0.9473, 0.3752, 0.3481], ["O", 0.2191, 0.3387, 0.3753], ["Al", 0.7322, 0.5558, 0.0404], ["O", 0.9244, 0.0969, 0.439], ["O", 0.5891, 0.0126, 0.7581], ["O", 0.0252, 0.3526, 0.9157], ["O", 0.8799, 0.6357, 0.411], ["O", 0.5664, 0.8047, 0.4809], ["O", 0.2984, 0.8212, 0.0845], ["O", 0.3435, 0.0736, 0.8369], ["Zr", 0.0644, 0.2363, 0.0607], ["O", 0.3952, 0.6387, 0.8975], ["O", 0.331, 0.2884, 0.5751], ["O", 0.7231, 0.3871, 0.0135], ["O", 0.3835, 0.2936, 0.2229], ["O", 0.7144, 0.5812, 0.6006], ["O", 0.1268, 0.6099, 0.9205]]}, "run_times": ["r²SCAN and HSE06 on the channel's crystal in our DFT code (4 atoms): 11 s on 16 vCPUs (Intel Xeon).", "melt, quench and vibrations of the glass with PET-MAD, 6 runs (103 atoms): 2,084 to 2,220 s each on 4 vCPUs (AMD EPYC).", "r²SCAN relaxation of the glass in our DFT code, 6 runs (103 atoms): 127 to 911 s each on 16 vCPUs (AMD EPYC, Intel Xeon).", "levels of the glass in our DFT code, once with HSE06 and twice with dielectric-dependent PBE0, 6 runs (103 atoms): 203 to 425 s each on 16 vCPUs (AMD EPYC, Intel Xeon).", "melt and quench of the insulator on the channel with PET-MAD, 10 runs (286 atoms): 629 to 1,552 s each on 16 vCPUs (AMD EPYC, Intel Xeon).", "r²SCAN relaxation of the stack in our DFT code, 10 runs (376 atoms): 419 to 1,064 s each on 16 vCPUs (AMD EPYC, Intel Xeon)."]}